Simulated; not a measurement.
{"step": "IrCl(CO)3* → Ir(CO)3* + Cl*", "covered_by": "CH3CH(CH2)CH3*, 2 in the cell, or 2.0 a nm²", "abbreviations": {"CH3CH(CH2)CH3": "isobutyl, C4H9"}, "face": "IrAl(110)", "about": "Part of a network of reactions for the thermal atomic layer deposition of IrAl on itself. The slab was cut from the crystal at rev-vdW-DF2's lattice (a = 3.006 Å), and is 6.5 Å thick, with its lowest 50% of atoms held and Al and Ir outermost. In rev-vdW-DF2 it had the lowest surface energy, by only 1 to 3%, of 8 endings of 5 low-index faces that aren't polar, each in its smallest cell, at chemical potentials midway between those of the film's equilibria with its two neighbouring solids. In rev-vdW-DF2's tests of this slab with Cl, CO and an adatom, a finer k-mesh than the energies' moved an energy of adsorption by up to 0.04 eV (2.2%), a wider cell (where the site was the same) by 0.02 eV (1.0%), and more held layers by 0.08 eV (4.1%), where the percentages are of those energies' mean size.", "method": "Plane-wave PAW DFT in our DFT code. rev-vdW-DF2 made the structures and vibrations, from starts that learned potentials proposed, and r²SCAN+rVV10, optB88-vdW and RPBE are single points on those structures. optB88-vdW is close kin to rev-vdW-DF2, so their agreement shows little. RPBE has no dispersion, so it binds large fragments too weakly, to the slab and to each other. A star marks what is adsorbed. Energies are electronic, with no zero-point energy unless they say so. PET-MAD ran with D3 dispersion. The slab is Al32Ir32, with its lowest 32 atoms held, in a cell of 1.02 nm² by 25 Å, with a dipole correction. Its k-mesh is 2×2 shifted for structures and 3×3 for energies, which are extrapolated from a Gaussian smearing of 0.2 eV. Each energy had a search for lower electronic states. rev-vdW-DF2's also tested for a magnet, and the other methods have spin only where it found one. In a bond or a structure the slab's atoms are marked (s) and the layer's (l), and z is from the slab's highest atom under the layer alone. Atoms count as bonded within 1.22 times the sum of their covalent radii plus 0.1 Å, and hollows of different stacking aren't told apart. Wavenumbers are with the slab held still, so by the reduced mass the stretch of a bond to one of its atoms is too low, by up to about half where that atom is much the lighter. The layer is held still too, so the stretch of a heavy atom's bond to one of its light atoms can be several times too low. The layer's copies are spectators, and whatever the equation names is added to them. Every structure has that same count, which stay whole on the slab but are arranged anew, and its energy is taken against the layer alone, as its own search arranged it, which needn't be the lowest way. What is added can squeeze the spectators into the rest of a small cell, which can cost more than on a wide face at this coverage. Only a metal atom that is added, bare or in a complex, may bond to spectators, and not if one of its ligands is their like. Any other bond to one counts as another species, and so as another step. Whether such a layer would form, or last at a process's temperature, isn't tested here. Each reactant and product is at its lowest found, in a cell of its own with the whole layer. But IrCl(CO)3* was sought by landing the free molecule, so a lower form may lie behind a barrier. A path may pass through such a form, and the values still count from the given one.", "the_layer_alone_in_rev-vdW-DF2": {"copies_by_their_bonds": {"C to 1 Ir": 2}}, "search": "The learned potential PET-MAD began 18 scans and 40 guesses with the bonds half made, tried tops in 64 further arrangements of the spectators, and refined the lowest. DFT tried 3 of its lowest paths, and a lower one may exist. Moves between sites, of the spectators too, are taken to be faster than the step.", "known_errors": ["Against 15 barriers of small molecules on Ru, Rh, Ir and NiAl, derived from measurements (three are those of functionals that match molecular beams, one of them RPBE), the mean absolute error was 0.41 eV (46% of the mean size) in rev-vdW-DF2, 0.50 (55%) in r²SCAN+rVV10, 0.35 (39%) in optB88-vdW and 0.16 (18%) in RPBE. On average rev-vdW-DF2 put the 7 from the gas 0.56 eV (77%) too low, the 5 splittings on the surface 0.29 eV (31%) too low and the 3 recombinations 0.28 eV (22%) too high. In rev-vdW-DF2, 29 differences between them of over 0.2 eV (0.87 on average) were 58% off, and 86% had the right sign. So rev-vdW-DF2 missed our pass mark (0.2 eV and 25%, with differences under 50% off and 85% right in sign). RPBE met it. Trends between faces are barely tested. No measured case had a halogen, a precursor or a large ligand, or was on Mo or a silicide.", "In all 26 whole reactions that were checked against tabulated enthalpies (of metal halides, carbonyls and RuO₄), all four methods put the way from the gaseous precursor to the film too far uphill, by a mean 1.6 to 1.9 eV a molecule (47% to 57% of the mean size). Their spread doesn't show this error, and how it's shared among the steps is unknown.", "That check is of clean faces. Among spectators only two values were checked, water's binding among O on Ru and CO's barrier to burning among O on Rh (with 0.44 of a layer, against the measured 0.5), and the mean absolute error was 0.18 eV (20% of the mean size) in rev-vdW-DF2, 0.33 (37%) in r²SCAN+rVV10, 0.18 (21%) in optB88-vdW and 0.27 (30%) in RPBE. These are too few for a pass.", "A lower arrangement may exist. A fragment that is no step's reactant has seldom had such a start.", "Of 161 random states and tops on covered faces, a search twice as long from another seed found one lower by over 0.1 eV for 29 (18%), by 1.12 eV at most, and only a higher one for 25. It found one for 1 of the 2 that had none.", "In 14 random cases with no spin in the narrower cells, VASP's r²SCAN+rVV10 gave the saddles' heights over their two ends within 0.008 eV of this program's on average (1.0% of their mean size), and 0.04 eV at worst."], "outcome": "On the lowest proposed path DFT found no saddle, and its start relaxed straight to the products. The top is no stationary point: DFT relaxed it with its reacting coordinates held where PET-MAD's path was highest, and with springs on any other bond within the adsorbate that was about to part.", "entrance": "PET-MAD pressed the molecule through the layer onto the slab and lifted it off in several ways, and DFT relaxed only the highest point of the lowest one or two, with the height of its centre held and springs that keep its bonds from stretching far, which can raise it. A point whose layer then moved by over 0.8 Å is passed over, so the easiest way in may be lower. It lay 7.1 Å from the slab, and at -0.11 eV against the free molecule in rev-vdW-DF2. So no clear barrier over the gas was seen, but the potential may hide one further in. The layer moved by up to 0.3 Å in that relaxation, so a point further in may lie higher.", "in_rev-vdW-DF2": {"apart": {"IrCl(CO)3*": "Ir to 1 Al and 2 Ir; C to 1 Ir (×2); Cl to 1 Al and 1 Ir"}, "along_the_path": {"top": {"eV_against_the_top_on_the_structures_mesh": 0.0, "parting_Ir1–Cl8_Å": 3.55, "bonded": "Ir to 1 Al and 2 Ir; C to 1 Ir (×2); Cl to 1 Al and 1 Ir"}, "after": {"eV_against_the_top_on_the_structures_mesh": 0.0, "parting_Ir1–Cl8_Å": 3.53, "bonded": "Ir to 1 Al and 2 Ir; C to 1 Ir (×2); Cl to 1 Al and 1 Ir"}}, "at_the_top": {"bonds_to_the_slab_Å": {"Ir1–Al(s)": [2.52], "Ir1–Ir(s)": [2.73, 2.79], "C2–Ir(s)": [2.04], "C4–Ir(s)": [2.05], "Cl8–Al(s)": [2.36], "Cl8–Ir(s)": [2.54]}, "own_bonds_Å": {"Ir1–C2": 2.01, "C2–O3": 1.19, "Ir1–C4": 1.99, "C4–O5": 1.19, "Ir1–C6": 1.87, "C6–O7": 1.16}, "bader_charge_e": -1.57, "bader_charges_e": {"Ir1": -0.02, "C2": 0.75, "O3": -1.12, "C4": 0.75, "O5": -1.12, "C6": 0.91, "O7": -1.11, "Cl8": -0.61}, "work_function_eV": {"the_layer_alone": 4.46, "with_it": 5.12}, "wavenumbers_cm-1": "44 63 70 79 79 86 125 136 138 224 227 242 388 401 411 430 468 500 511 538 564 1726 1747 1973", "to_the_nearest_spectators_Å": ["O3–H(l) 2.14", "O3–H(l) 2.40"], "structure_Å": "Ir1 0.00 0.00 2.06; C2 -1.87 -0.73 2.03; O3 -2.67 -0.87 2.90; C4 0.12 1.99 1.99; O5 0.05 2.86 2.80; C6 0.65 -0.49 3.74; O7 1.12 -0.83 4.75; Cl8 0.48 -3.52 1.93; Al(s) 1.03 -0.85 -0.08; Ir(s) 0.11 1.74 -0.04; Ir(s) -1.71 -0.78 0.00; Al(s) -0.87 -3.26 0.00; Ir(s) 1.87 -3.38 -0.20; H(l) -3.32 -2.88 2.58; H(l) -3.96 1.09 2.41"}}, "notes": ["On the clean face's lowest proposed path DFT found no saddle, as it only falls towards the products, so there is no top to compare.", "Where a top lies below the reactants or the products, the barrier is only the rise to the higher of those."], "doubts": ["Some of these results are doubtful; see the notes after them."], "notes_on_the_results": {"doubts": ["In rev-vdW-DF2 5 of 6 starts of IrCl(CO)3* didn't stay as they were. The lowest of those became Ir(CO)3* + Cl*, 0.11 eV below the given state, which may be short-lived.", "On PET-MAD 12 of 56 starts of IrCl(CO)3* broke up, so it may split where it reaches the slab, as most of those starts put it in a ready hole in the layer. Its state is only the lowest that stayed whole."]}, "run_times": ["a search for a fragment's layers with the learned potential PET-MAD (168 atoms): 4,600 s on 16 vCPUs (AMD EPYC).", "anneals by molecular dynamics, and relaxations with a learned potential, and not DFT (90 atoms): 146 s on one shared H100.", "relaxations with a learned potential, and not DFT (90 atoms): 2 s on one shared H100.", "rev-vdW-DF2 relaxation of a slab in our DFT code, 4 runs (90 atoms): 130 to 311 s each on 16 vCPUs (AMD EPYC).", "rev-vdW-DF2 single point on a slab in our DFT code, with a search for lower electronic states, 4 runs (90 to 98 atoms): 19 to 291 s each on 16 vCPUs (AMD EPYC).", "a search for a fragment's poses with the learned potential PET-MAD (72 atoms): 858 s on 16 vCPUs (AMD EPYC).", "a search for a step's saddles with the learned potential PET-MAD, 2 runs (72 to 98 atoms): 861 to 1,171 s each on 16 vCPUs (AMD EPYC, Intel Xeon).", "a search for a fragment's poses among spectators with the learned potential PET-MAD (98 atoms): 1,015 s on 16 vCPUs (AMD EPYC).", "rev-vdW-DF2 search for a saddle and its ends in our DFT code, with the learned potential PET-MAD choosing the steps (98 atoms): 1,577 s on 16 vCPUs (Intel Xeon).", "r²SCAN+rVV10 single point on a slab in our DFT code, with a search for lower electronic states, 2 runs (90 to 98 atoms): 94 to 109 s each on 16 vCPUs (AMD EPYC).", "optB88-vdW single point on a slab in our DFT code, with a search for lower electronic states, 2 runs (90 to 98 atoms): 32 to 93 s each on 16 vCPUs (AMD EPYC, Intel Xeon).", "RPBE single point on a slab in our DFT code, with a search for lower electronic states, 2 runs (90 to 98 atoms): 24 to 50 s each on 16 vCPUs (AMD EPYC, Intel Xeon).", "rev-vdW-DF2 force constants of an adsorbate by finite differences in our DFT code, 2 runs (98 atoms): 439 to 526 s each on 16 vCPUs (Intel Xeon)."]}